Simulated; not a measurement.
{"formula": "Sr2CeCu2S5", "space_group": "C2/m", "property": "relaxed structure and formation energy", "method": {"name": "r²SCAN", "program": "dft", "known_error": "On compounds other than oxides and halides in our tests, it missed measured formation enthalpies by 0.06 eV per atom and volumes by 1.6% on average. Its competing phases and elements may have used any of our builds. Put on one zero, their energies agreed within 0.13 meV per atom in nine of ten, but about one magnetic run in fifty ended in another state."}, "notes": ["A learned potential took the relaxation's first steps, and DFT finished it. No distortion of lower symmetry was looked for, except any that an order of spins or orbitals brings, so the crystal may be unstable against one.", "The hull is built from a list of measured and predicted phases of these elements, in the same method. Most of those were relaxed by a learned potential and then loosely by DFT, which in a few left the potential's cell as it was.", "In our tests the cohesive energies of 22 transition metals missed by 0.4 eV per atom on average, and a compound carries its elements' errors in proportion.", "A label such as S1 counts that element's sites, in the structure's order.", "Our list of phases has no other structure of this formula, so none was compared.", "r²SCAN leaves the 4f electron of trivalent Ce at the Fermi level, which can make an insulator a metal. A partly filled 4f shell has several states in r²SCAN, and a calculation can end in one that is up to 0.1 eV per atom above the lowest.", "r²SCAN puts Cu's and Ag's filled d levels too high, so such a compound's gap is typically 0.6 to 1.1 eV too narrow, and can close."], "caution": "Some of these results are doubtful; see the notes after them.", "values": {"formation_energy_eV_per_atom": -1.726, "energy_above_hull_meV_per_atom": 0, "cohesive_energy_eV_per_atom": 4.74, "band_gap_eV": 0.38, "gap_is_direct": false, "least_direct_gap_eV": 0.49, "density_g_per_cm3": 4.57, "volume_Å3_per_atom": 21.88, "magnetic_order": "none", "dimensions_of_bonding": 3, "is_polar": false, "nearest_neighbours_Å": {"Cu–S": 2.31, "Ce–S": 2.71, "Sr–S": 2.96}, "neighbours": {"Sr": "8 S at 2.96 to 3.48 Å and 1 Cu at 3.49 Å", "Ce": "6 S (2 at 2.71 and 4 at 2.77 Å) and 4 Cu at 3.23 Å [CeS₆ octahedron]", "Cu": "4 S (1 at 2.31, 1 at 2.33 and 2 at 2.34 Å) and 2 Ce at 3.23 Å [CuS₄ tetrahedron, angles 101 to 117°]", "S1": "2 Cu at 2.31 Å (180° apart) and 4 Sr at 2.96 Å", "S2": "2 Cu at 2.34 Å (117° apart), 1 Ce at 2.71 Å and 3 Sr (2 at 3.03 and 1 at 3.48 Å)", "S3": "1 Cu at 2.33 Å, 2 Ce at 2.77 Å and 3 Sr (2 at 3.24 and 1 at 3.42 Å)"}, "shortest_distances_of_other_pairs_Å": {"Sr–Sr": 4.0, "Ce–Ce": 4.0, "Cu–Cu": 4.0}, "lowest_mixture_of_other_formulas": [{"formula": "SrCeCuS3", "space_group": "Pnma", "share_of_atoms": 0.6, "formation_energy_eV_per_atom": -1.934, "structure_is_by_analogy": true}, {"formula": "SrS", "space_group": "Fm-3m", "share_of_atoms": 0.2, "formation_energy_eV_per_atom": -2.464, "structure_is_from": "the Materials Project"}, {"formula": "CuS", "space_group": "R-3m", "share_of_atoms": 0.2, "formation_energy_eV_per_atom": -0.293, "structure_is_from": "our own calculations"}], "energy_above_that_mixture_meV_per_atom": -14}, "structure": {"cell": {"a": 13.052, "b": 3.999, "c": 9.296, "beta": 115.61}, "sites": [["Sr", "4i", 0.1719, 0, 0.6942], ["Ce", "2a", 0, 0, 0], ["Cu", "4i", 0.4417, 0, 0.7014], ["S", "2d", 0, 0.5, 0.5], ["S", "4i", 0.155, 0, 0.3103], ["S", "4i", 0.3842, 0, 0.0744]], "relaxed_in": "r²SCAN", "before_relaxation": {"source": "a guess, made by putting other elements into another crystal's structure, and relaxing or resizing it with learned potentials", "space_group": "C2/m", "cell": {"a": 13.113, "b": 4, "c": 9.323, "beta": 116.09}, "sites": [["Sr", "4i", 0.1725, 0, 0.6919], ["Ce", "2a", 0, 0, 0], ["Cu", "4i", 0.4425, 0, 0.7014], ["S", "2d", 0, 0.5, 0.5], ["S", "4i", 0.1549, 0, 0.3121], ["S", "4i", 0.3845, 0, 0.0731]]}}, "notes_on_the_results": {"notes": ["With a gap as narrow as this crystal's, r²SCAN can put the wrong valley lowest, as it does in Ge.", "Through its 8 S, Sr shares faces with 2 Sr, edges with 5 Sr, 3 Ce and 5 Cu, and corners with 2 Sr, 3 Ce and 3 Cu. Through its 6 S, Ce shares edges with 6 Sr, 2 Ce and 4 Cu, and corners with 6 Sr. Through its 4 S, Cu shares edges with 5 Sr and 2 Ce, and corners with 3 Sr and 3 Cu (Cu–S–Cu 117 to 180°).", "The formation energy is relative to fcc Sr (ferromagnetic in r²SCAN, unlike the real metal; the moments lower that metal by about 8 meV per Sr atom), fcc Ce, fcc Cu and orthorhombic S₈.", "The CuS in the mixture lies 8 meV per atom below a measured form, which is in space group P6_3/mmc (COD 9009723).", "The relaxed crystal is itself among the listed phases, one built by analogy with a form of Sr₂Cu₂US₅.", "No lower state came from starting with parallel or opposed spins.", "The band gap is indirect, from Γ to the zone-boundary point k = (0.5, 0.5, 0). The least direct gap lies at the zone-boundary point k = (0, 0, 0.5). Here k is in the reciprocal axes of the conventional cell.", "Its Ce comes out tetravalent, with no moment, which is doubtful in a compound without N, O, F or Cl: in our tests Ce was trivalent in all 30 such compounds that had a gap and a measured structure, though most of their formulas ask for that. So the real crystal, if it exists, may have moments on Ce, and then a narrower gap or none, whatever the method's usual error."]}, "run_times": {"relaxation_and_ground_state": ["The learned potential PET-MAD, first guess at the structure, which DFT may not use (10 atoms): 14 s on 4 vCPUs (Intel Xeon).", "r²SCAN single point, 8 runs (10 atoms): from 11 s (80 k-points, light settings) to 47 s (240 k-points) on 4 vCPUs (Intel Xeon), summing to 3.0 min.", "r²SCAN single point, 4 runs (20 atoms, 40 k-points, spin-polarised, light settings): 8 to 19 s each on 16 vCPUs, summing to 49 s.", "r²SCAN relaxation (10 atoms, 108 k-points, 7 steps): 15 s on 16 vCPUs (Intel Xeon).", "r²SCAN single point with band energies (10 atoms, 108 k-points, bands at 179 k-points): 11 s on 16 vCPUs (Intel Xeon).", "r²SCAN single point with band energies (10 atoms, 108 k-points, bands at 52 k-points): 22 s on 4 vCPUs (Intel Xeon).", "Together these used 35 vCPU-minutes."]}}